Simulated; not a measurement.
{"material": "amorphous SiO₂/largely crystalline HfO₂ with an oxide layer of 50% Bi and 50% Rb", "family": "dipole layers between amorphous silica and largely crystalline hafnia", "design": {"dopant": "Rb", "codopant": "Bi", "share": 50}, "added_cations_1e14_per_cm2": {"Bi": 3.63, "Rb": 3.63}, "method": "Learned potentials made this structure. NEP89 quenched the two films, and PET-MAD relaxed them, and then, with every mass set to 25 u, melted the middle of the stack at 5000 K, held it at 3200 K for 4.5 ps, cooled it to 1400 K in 9 ps and then to 100 K, and relaxed it. r²SCAN at 500 eV (PAW, Γ point, dipole correction) then relaxed it for up to 12 steps, towards 0.12 eV/Å. Atoms tagged 0 stayed where the potentials put them, and those tagged 2 moved as one body. The undoped stacks' and crystalline oxides' values were calculated beforehand in the DFT code, with the same PAW files. A threshold shift is the vacuum step of a blank, which is the same stack with a layer of HfO₂, less this stack's.", "check_against_measurements": "This method missed its check: for six elements, differences between mean shifts were 0.32 V off, where 0.25 was allowed and predicting no change gives 0.44. That supports a large change's direction, and not its size. The other quantities are unchecked. No measured shift was compared for Bi. No measured shift was compared for Rb.", "limits": "There is no silicon channel, gate metal or fixed charge, and the layer was put at the interface by hand. The potentials have no explicit long-range electrostatics. PET-MAD's energies favour large dipoles more than r²SCAN's do, so it probably exaggerates differences between layers. The slab's free faces can set its gap. The melt's height is fixed by an assumed volume for each oxide, which the added thickness mostly repeats.", "note": "This is one small glass. Its step scatters from glass to glass by 0.6 to 1.2 V, depending on the layer, so only the mean of many is a prediction. A state's shares are as the DFT code divides it among the atoms, and another division would give other shares.", "zero_of_the_shifts": "The blank only adds HfO₂ to HfO₂, which should shift nothing, yet its vacuum step lies 0.26 ± 0.05 V from that of the stack with no layer, for an unknown cause. So the zero of these shifts is unsure by about that much, and those from the blank were mostly more negative than the measured ones.", "threshold_shift_of_all_cells_V": {"mean": -1.422, "standard_error": 0.084, "cells": 125, "mean_from_the_stack_with_no_layer": -1.171}, "r2SCAN": {"vacuum_step_hafnia_less_silica_eV": 0.29, "slab_gap_eV": 2.528, "highest_filled_state_shares": {"O": 0.95, "Si": 0.0, "Hf": 0.05, "Rb": 0.0, "Bi": 0.0}, "lowest_empty_state_shares": {"O": 0.43, "Si": 0.04, "Hf": 0.02, "Rb": 0.01, "Bi": 0.51}, "threshold_shift_V": -2.131, "largest_force_left_eV_per_angstrom": 0.14, "dopants": {"Bi": {"effective_coordination_number": 3.28, "oxygen_bond_angstrom": 2.176, "share_of_its_oxygens_on_Si": 0.58, "share_of_its_oxygens_on_Hf": 0.42}, "Rb": {"effective_coordination_number": 5.36, "oxygen_bond_angstrom": 2.907, "share_of_its_oxygens_on_Si": 0.6, "share_of_its_oxygens_on_Hf": 0.6}}, "Si_O_Si_bridges": 41, "oxygens_on_one_Si": 14, "O_O_bonds": 0}, "structure_from_the_learned_potentials": {"cell_angstrom": [10.5, 10.5, 30.0], "elements": "O Si O Si O O Si Si O Si O Si O O O O Si O O O O Si Si O O O Si O O O O O Si O O O O Si O O O O Si O O Si Si Si O O O Si O O Si O O O O O O Si Si O O O O O Si Si Si Si O Hf O O Hf O O O Hf Hf O O O Hf O Hf O Hf O O Hf O O O O Hf O O O O O Hf Hf O O Hf Hf O O Hf Hf O Hf O O Hf O O O O O O O O Hf O Hf O Hf O O O O O O Hf O O O Hf Hf Hf O O O O Rb Bi O Rb O Bi Rb O Rb Bi Bi O", "tags": "0011100001111100010101111001100101010111011010111111001101100000000000111122222221121211112122221211111121212222222221211112222111221212111121111111111111111111", "positions_angstrom": [[10.264, 2.8, 5.598], [2.263, 7.018, 7.142], [2.246, 4.76, 9.792], [5.65, 1.944, 14.032], [6.868, 9.982, 10.976], [3.798, 2.827, 8.387], [10.419, 5.594, 7.638], [8.931, 3.667, 6.107], [3.517, 6.931, 6.139], [7.387, 0.045, 12.415], [4.689, 0.817, 10.704], [3.292, 3.499, 9.795], [7.74, 6.931, 13.613], [4.706, 8.723, 10.265], [2.628, 7.058, 8.723], [5.298, 7.05, 7.963], [6.586, 6.3, 8.555], [8.369, 1.289, 12.14], [7.691, 7.498, 8.62], [1.204, 7.406, 10.604], [1.378, 5.684, 6.959], [2.166, 9.594, 12.523], [5.96, 7.977, 16.576], [8.889, 3.799, 12.41], [9.339, 2.426, 10.12], [4.754, 1.205, 6.446], [3.985, 2.627, 6.783], [6.82, 3.017, 14.208], [1.736, 9.846, 10.968], [5.816, 10.239, 8.416], [1.142, 0.468, 6.228], [4.542, 2.441, 12.894], [9.658, 3.0, 8.668], [7.1, 7.623, 17.716], [2.437, 2.69, 6.234], [2.849, 0.589, 12.793], [10.167, 6.987, 8.414], [7.968, 8.303, 14.469], [6.158, 5.042, 12.517], [6.175, 0.528, 13.371], [7.506, 3.908, 5.32], [3.538, 6.354, 11.3], [5.518, 10.085, 10.022], [3.308, 9.922, 7.538], [0.84, 9.31, 13.342], [5.055, 7.336, 6.376], [0.833, 9.004, 9.952], [9.057, 7.451, 9.536], [6.35, 5.784, 10.057], [4.936, 1.649, 15.459], [9.7, 8.89, 10.067], [6.034, 4.507, 11.012], [1.452, 8.335, 6.634], [1.031, 9.946, 8.634], [2.433, 6.364, 10.142], [2.692, 2.425, 10.899], [5.306, 8.948, 6.152], [4.6, 3.998, 10.553], [8.196, 9.407, 13.244], [5.923, 6.235, 5.51], [10.247, 4.506, 8.82], [1.723, 9.815, 7.213], [6.281, 4.722, 6.082], [6.855, 5.044, 7.571], [4.933, 3.802, 6.154], [8.547, 2.899, 7.489], [9.44, 5.187, 6.416], [0.447, 2.175, 8.083], [0.943, 2.064, 6.513], [4.836, 10.209, 7.111], [3.737, 1.525, 11.798], [8.348, 2.723, 11.362], [9.975, 5.504, 14.04], [0.665, 9.182, 19.477], [0.529, 6.366, 24.616], [0.524, 8.808, 24.678], [9.278, 2.42, 24.255], [2.275, 6.416, 22.658], [4.024, 6.365, 24.615], [2.276, 1.168, 22.674], [2.275, 7.662, 24.247], [2.126, 5.991, 20.514], [2.206, 9.492, 18.309], [9.275, 9.14, 22.864], [6.269, 3.295, 17.854], [5.778, 2.42, 24.255], [3.553, 1.309, 18.424], [6.344, 3.513, 19.996], [6.188, 10.172, 18.691], [9.055, 6.224, 20.362], [5.772, 6.42, 22.657], [8.592, 5.352, 18.626], [0.528, 5.003, 23.139], [2.276, 3.886, 22.858], [7.527, 8.808, 24.68], [0.526, 3.565, 24.674], [7.902, 10.349, 21.016], [9.276, 7.664, 24.248], [7.356, 5.036, 21.035], [4.463, 7.924, 19.764], [7.418, 7.595, 20.549], [3.574, 4.071, 16.591], [1.939, 5.414, 18.636], [5.622, 6.638, 20.598], [4.026, 10.255, 23.156], [3.728, 10.466, 20.791], [9.279, 6.416, 22.661], [9.527, 1.287, 20.539], [7.527, 10.256, 23.158], [5.778, 3.891, 22.86], [7.527, 1.123, 24.632], [2.276, 2.418, 24.256], [0.526, 10.255, 23.156], [9.28, 3.886, 22.856], [7.529, 5.002, 23.137], [0.529, 1.121, 24.632], [4.024, 8.806, 24.676], [7.016, 5.463, 17.447], [4.027, 1.12, 24.631], [6.956, 3.198, 10.725], [0.901, 2.111, 20.161], [4.01, 5.401, 21.075], [9.45, 10.494, 18.883], [5.777, 9.144, 22.868], [7.53, 3.565, 24.67], [5.777, 1.172, 22.674], [5.775, 7.662, 24.247], [4.624, 8.74, 16.999], [7.801, 9.257, 19.4], [0.448, 10.27, 21.088], [4.026, 5.002, 23.139], [2.275, 9.141, 22.865], [6.715, 8.79, 15.347], [9.277, 1.167, 22.675], [8.052, 4.845, 15.809], [7.524, 6.368, 24.611], [8.007, 2.463, 19.957], [2.858, 1.71, 20.49], [0.314, 5.268, 20.988], [1.632, 7.803, 20.414], [4.025, 3.563, 24.672], [7.815, 4.811, 13.817], [4.534, 2.532, 17.211], [4.204, 9.701, 18.896], [9.381, 8.12, 15.239], [9.605, 7.876, 19.294], [3.342, 8.562, 12.926], [5.734, 5.354, 19.045], [2.384, 9.56, 15.664], [3.24, 6.118, 17.216], [1.765, 6.503, 15.686], [0.519, 2.077, 12.92], [5.682, 6.43, 16.076], [10.208, 6.231, 16.067], [8.32, 1.722, 16.98], [8.929, 6.566, 10.868], [3.518, 4.957, 13.866], [4.994, 7.664, 12.008], [10.018, 7.28, 12.649], [4.517, 2.831, 20.347]]}, "structure_after_r2SCAN": {"cell_angstrom": [10.5, 10.5, 30.0], "elements": "O Si O Si O O Si Si O Si O Si O O O O Si O O O O Si Si O O O Si O O O O O Si O O O O Si O O O O Si O O Si Si Si O O O Si O O Si O O O O O O Si Si O O O O O Si Si Si Si O Hf O O Hf O O O Hf Hf O O O Hf O Hf O Hf O O Hf O O O O Hf O O O O O Hf Hf O O Hf Hf O O Hf Hf O Hf O O Hf O O O O O O O O Hf O Hf O Hf O O O O O O Hf O O O Hf Hf Hf O O O O Rb Bi O Rb O Bi Rb O Rb Bi Bi O", "tags": "0011100001111100010101111001100101010111011010111111001101100000000000111122222221121211112122221211111121212222222221211112222111221212111121111111111111111111", "positions_angstrom": [[10.264, 2.8, 5.598], [2.263, 7.018, 7.142], [2.202, 4.785, 9.76], [5.524, 1.961, 14.052], [6.776, 9.958, 10.998], [3.798, 2.827, 8.387], [10.419, 5.594, 7.638], [8.931, 3.667, 6.107], [3.517, 6.931, 6.139], [7.274, 0.064, 12.429], [4.636, 0.849, 10.676], [3.246, 3.523, 9.776], [7.692, 6.963, 13.498], [4.598, 8.755, 10.266], [2.628, 7.058, 8.723], [5.298, 7.05, 7.963], [6.586, 6.3, 8.555], [8.275, 1.283, 12.114], [7.691, 7.498, 8.62], [1.175, 7.457, 10.571], [1.378, 5.684, 6.959], [2.011, 9.694, 12.562], [5.631, 7.814, 16.329], [8.839, 3.773, 12.402], [9.297, 2.421, 10.103], [4.754, 1.205, 6.446], [3.985, 2.627, 6.783], [6.744, 2.996, 14.186], [1.589, 9.916, 11.007], [5.816, 10.239, 8.416], [1.142, 0.468, 6.228], [4.487, 2.486, 12.852], [9.658, 3.0, 8.668], [6.734, 7.509, 17.502], [2.437, 2.69, 6.234], [2.799, 0.644, 12.777], [10.167, 6.987, 8.414], [7.8, 8.306, 14.435], [6.081, 5.054, 12.498], [6.053, 0.545, 13.372], [7.506, 3.908, 5.32], [3.457, 6.36, 11.323], [5.453, 10.093, 10.024], [3.308, 9.922, 7.538], [0.697, 9.562, 13.424], [5.055, 7.336, 6.376], [0.776, 9.031, 9.964], [9.054, 7.453, 9.538], [6.348, 5.785, 10.047], [4.75, 1.708, 15.45], [9.647, 8.913, 10.028], [5.985, 4.518, 10.994], [1.452, 8.335, 6.634], [1.031, 9.946, 8.634], [2.38, 6.386, 10.142], [2.64, 2.45, 10.859], [5.306, 8.948, 6.152], [4.552, 4.044, 10.513], [8.089, 9.451, 13.276], [5.923, 6.235, 5.51], [10.247, 4.506, 8.82], [1.723, 9.815, 7.213], [6.281, 4.722, 6.082], [6.855, 5.044, 7.571], [4.933, 3.802, 6.154], [8.547, 2.899, 7.489], [9.44, 5.187, 6.416], [0.447, 2.175, 8.083], [0.943, 2.064, 6.513], [4.836, 10.209, 7.111], [3.678, 1.563, 11.77], [8.295, 2.713, 11.339], [9.832, 5.539, 14.007], [0.177, 9.065, 19.231], [0.131, 6.261, 24.37], [0.125, 8.702, 24.431], [8.88, 2.314, 24.008], [1.876, 6.31, 22.411], [3.626, 6.259, 24.368], [1.877, 1.062, 22.427], [1.876, 7.556, 24.0], [1.739, 6.05, 20.298], [1.755, 9.075, 18.072], [8.877, 9.035, 22.618], [6.031, 3.278, 17.64], [5.379, 2.314, 24.009], [2.988, 0.968, 18.122], [6.024, 3.466, 19.737], [5.657, 9.952, 18.551], [8.711, 6.17, 20.172], [5.374, 6.314, 22.41], [8.26, 5.228, 18.471], [0.13, 4.897, 22.893], [1.877, 3.78, 22.611], [7.128, 8.702, 24.433], [0.128, 3.459, 24.427], [7.514, 10.258, 20.762], [8.877, 7.558, 24.001], [6.986, 4.972, 20.804], [3.74, 7.637, 19.626], [6.97, 7.52, 20.316], [3.147, 3.867, 16.678], [1.359, 5.689, 18.363], [5.194, 6.546, 20.378], [3.627, 10.149, 22.909], [3.286, 10.329, 20.542], [8.88, 6.31, 22.414], [9.115, 1.168, 20.314], [7.129, 10.15, 22.911], [5.379, 3.785, 22.614], [7.129, 1.017, 24.386], [1.878, 2.312, 24.009], [0.127, 10.149, 22.91], [8.881, 3.78, 22.609], [7.131, 4.896, 22.89], [0.131, 1.015, 24.386], [3.626, 8.701, 24.429], [6.729, 5.353, 17.256], [3.629, 1.015, 24.384], [6.907, 3.208, 10.704], [0.539, 1.992, 19.798], [3.612, 5.205, 20.809], [9.014, 10.414, 18.633], [5.379, 9.039, 22.621], [7.131, 3.459, 24.424], [5.378, 1.066, 22.427], [5.377, 7.557, 24.0], [4.251, 8.478, 16.788], [7.369, 9.152, 19.151], [0.047, 10.222, 20.828], [3.627, 4.896, 22.892], [1.876, 9.035, 22.618], [6.421, 8.694, 15.166], [8.878, 1.061, 22.428], [7.975, 4.819, 15.735], [7.126, 6.262, 24.364], [7.645, 2.398, 19.727], [2.425, 1.574, 20.16], [-0.022, 5.159, 20.739], [0.86, 7.73, 20.423], [3.627, 3.458, 24.425], [7.728, 4.801, 13.765], [4.187, 2.411, 17.32], [3.705, 9.456, 18.719], [9.151, 8.129, 15.295], [9.12, 7.782, 18.983], [3.128, 8.585, 12.93], [5.398, 5.319, 18.815], [2.276, 9.909, 15.623], [2.944, 6.031, 17.102], [1.581, 6.416, 15.507], [0.355, 1.98, 13.223], [5.444, 6.27, 15.763], [10.058, 6.246, 16.11], [8.242, 1.934, 16.813], [8.936, 6.56, 10.866], [3.448, 4.903, 13.886], [4.823, 7.742, 12.061], [9.901, 7.27, 12.698], [4.145, 2.676, 19.57]]}, "run_times": ["melt and quench of 2 cells with the learned potential PET-MAD, 64 runs (160 atoms): 1,852 to 6,949 s each on 4 vCPUs (AMD EPYC, Intel Xeon).", "r²SCAN relaxation, 125 runs (160 atoms): 99 to 931 s each on 16 vCPUs (AMD EPYC, Intel Xeon).", "HSE06 single point, 3 runs (160 atoms): 389 to 431 s each on 16 vCPUs (AMD EPYC)."]}